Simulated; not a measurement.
{"material": "amorphous SiO₂/largely crystalline HfO₂ with an oxide layer of 75% Yb and 25% Ta", "family": "dipole layers between amorphous silica and largely crystalline hafnia", "design": {"dopant": "Yb", "codopant": "Ta", "share": 25}, "added_cations_1e14_per_cm2": {"Ta": 1.81, "Yb": 5.44}, "method": "Learned potentials made this structure. NEP89 quenched the two films, and PET-MAD relaxed them, and then, with every mass set to 25 u, melted the middle of the stack at 5000 K, held it at 3200 K for 4.5 ps, cooled it to 1400 K in 9 ps and then to 100 K, and relaxed it. r²SCAN in VASP at 420 eV (PAW, Γ point, dipole correction) then relaxed it for up to 12 steps, towards 0.12 eV/Å. Atoms tagged 0 stayed where the potentials put them, and those tagged 2 moved as one body. A threshold shift is the vacuum step of a blank, which is the same stack with a layer of HfO₂, less this stack's. The learned potential is poor for open 4f shells, so it melted Lu in place of Yb, and only the DFT relaxation tells the two apart. There Yb is trivalent, with its 4f electrons held in the core, so their levels are left out of the gap. Our DFT code has no PAW file of Eu, Gd or Yb with 4f in the core, so VASP calculated these cells. The undoped ones are our DFT code's.", "check_against_measurements": "This method missed its check: for six elements, differences between mean shifts were 0.32 V off, where 0.25 was allowed and predicting no change gives 0.44. That supports a large change's direction, and not its size. The other quantities are unchecked. No measured shift was compared for Yb.", "limits": "There is no silicon channel, gate metal or fixed charge, and the layer was put at the interface by hand. The potentials have no explicit long-range electrostatics. PET-MAD's energies favour large dipoles more than r²SCAN's do, so it probably exaggerates differences between layers. The slab's free faces can set its gap. The melt's height is fixed by an assumed volume for each oxide, which the added thickness mostly repeats.", "note": "This is one small glass. Its step scatters from glass to glass by 0.6 to 1.2 V, depending on the layer, so only the mean of many is a prediction. A state's shares are of its weight inside VASP's PAW spheres, and another division would give other shares.", "zero_of_the_shifts": "The blank only adds HfO₂ to HfO₂, which should shift nothing, yet its vacuum step lies 0.26 ± 0.05 V from that of the stack with no layer, for an unknown cause. So the zero of these shifts is unsure by about that much, and those from the blank were mostly more negative than the measured ones.", "threshold_shift_of_all_cells_V": {"mean": 0.003, "standard_error": 0.075, "cells": 128, "mean_from_the_stack_with_no_layer": 0.268}, "r2SCAN": {"vacuum_step_hafnia_less_silica_eV": -2.026, "slab_gap_eV": 3.671, "highest_filled_state_shares": {"O": 0.94, "Si": 0.01, "Hf": 0.01, "Ta": 0.0, "Yb": 0.04}, "lowest_empty_state_shares": {"O": 0.12, "Si": 0.0, "Hf": 0.21, "Ta": 0.66, "Yb": 0.02}, "threshold_shift_V": 0.164, "largest_force_left_eV_per_angstrom": 0.141, "dopants": {"Ta": {"effective_coordination_number": 5.21, "oxygen_bond_angstrom": 1.965, "share_of_its_oxygens_on_Si": 0.0, "share_of_its_oxygens_on_Hf": 0.83}, "Yb": {"effective_coordination_number": 4.81, "oxygen_bond_angstrom": 2.185, "share_of_its_oxygens_on_Si": 0.46, "share_of_its_oxygens_on_Hf": 0.58}}, "Si_O_Si_bridges": 42, "oxygens_on_one_Si": 13, "O_O_bonds": 0}, "structure_from_the_learned_potentials": {"cell_angstrom": [10.5, 10.5, 29.0], "elements": "O O O O Si O Si O O O O O Si O O Si Si Si O Si Si O O O Si O Si O O Si O O O Si O O O O O Si Si O O Si O O O O O Si Si O O O O O O Si Si O Si O O O Si Si O O Si O O Si O Hf Hf O O O O O O O O O O O O Hf O O Hf Hf O O O Hf Hf O O Hf O Hf Hf O Hf Hf Hf Hf O O Hf O Hf O O O O O O O O O O Hf O O O O Hf Hf Hf Hf O O O O Hf O Hf O O Hf O O O O Ta O O Yb Yb O O Yb Yb O O O Yb O O Yb O O Ta O", "tags": "0100111100100001010001101111000100100000111011001000101111110001101011012121122222111221122212221112111211211122221211112111212221121222222121111111111111111111111111", "positions_angstrom": [[7.958, 3.794, 7.711], [6.142, 8.625, 10.217], [5.118, 6.359, 5.411], [9.864, 5.05, 6.16], [3.061, 9.324, 9.664], [1.054, 3.147, 10.032], [4.38, 3.954, 10.214], [6.479, 2.208, 11.864], [9.252, 0.925, 7.862], [0.346, 1.408, 5.73], [3.745, 3.054, 11.424], [6.62, 9.999, 7.725], [1.799, 3.466, 8.674], [5.679, 4.941, 7.5], [5.818, 0.955, 5.552], [0.54, 6.628, 11.892], [1.825, 1.175, 6.407], [5.676, 8.769, 11.839], [1.164, 7.209, 6.618], [4.845, 2.131, 6.103], [5.746, 4.946, 5.867], [5.926, 3.717, 9.735], [8.494, 3.548, 10.659], [1.703, 10.051, 6.413], [0.983, 0.011, 11.399], [4.755, 7.472, 12.341], [7.381, 9.358, 14.32], [7.949, 5.249, 12.645], [5.318, 7.782, 7.741], [0.31, 5.913, 7.192], [3.46, 8.271, 6.066], [10.396, 5.121, 11.615], [8.858, 8.914, 8.892], [5.643, 9.071, 8.674], [3.348, 7.895, 10.332], [2.117, 8.838, 8.491], [7.311, 4.863, 5.402], [4.976, 3.59, 5.351], [1.847, 2.175, 7.695], [2.095, 8.552, 6.893], [9.371, 7.426, 9.508], [4.973, 10.151, 12.105], [8.03, 0.911, 10.141], [9.296, 1.217, 6.233], [10.427, 7.0, 13.362], [3.371, 3.83, 8.966], [4.357, 10.012, 8.992], [9.771, 6.56, 8.217], [8.396, 6.356, 10.312], [6.4, 3.652, 8.184], [5.002, 7.804, 6.141], [8.697, 2.614, 5.657], [0.127, 7.541, 10.595], [8.28, 0.032, 5.684], [10.424, 0.092, 10.192], [8.96, 1.806, 12.521], [4.319, 5.469, 10.785], [9.104, 0.066, 9.244], [7.928, 2.113, 11.274], [2.162, 6.292, 12.02], [6.719, 10.214, 6.088], [3.318, 1.574, 5.829], [5.481, 2.404, 7.613], [0.719, 9.344, 12.476], [8.902, 1.435, 14.105], [8.514, 4.124, 6.215], [2.415, 10.365, 10.675], [6.064, 8.851, 5.463], [8.71, 5.031, 11.262], [8.748, 8.522, 14.673], [1.253, 4.799, 7.924], [3.65, 6.77, 11.401], [6.265, 2.603, 21.826], [8.612, 9.937, 19.514], [7.73, 2.601, 23.218], [3.014, 4.382, 18.356], [8.083, 4.261, 18.518], [1.012, 6.104, 21.829], [1.013, 9.608, 21.825], [1.015, 2.607, 21.835], [8.988, 9.617, 21.628], [3.776, 7.857, 23.584], [7.057, 9.192, 18.648], [5.401, 2.869, 14.534], [2.471, 6.994, 18.58], [6.582, 4.349, 23.648], [3.74, 9.618, 21.629], [0.713, 8.178, 18.071], [10.036, 0.275, 14.516], [3.775, 4.355, 23.595], [5.152, 7.852, 22.119], [7.735, 6.1, 23.217], [2.651, 2.822, 13.99], [1.338, 7.856, 23.637], [8.991, 2.604, 21.636], [5.146, 0.854, 22.118], [1.379, 1.339, 14.399], [4.503, 0.524, 14.896], [0.125, 6.121, 17.978], [10.396, 0.857, 22.12], [9.976, 2.359, 17.832], [9.721, 3.441, 16.164], [3.38, 10.432, 16.316], [6.588, 7.852, 23.644], [4.108, 6.033, 19.469], [0.292, 8.806, 14.386], [7.735, 9.605, 23.214], [4.081, 2.516, 19.269], [4.958, 0.885, 19.98], [1.774, 1.38, 16.453], [2.485, 6.104, 23.214], [6.262, 9.603, 21.829], [2.483, 2.605, 23.223], [9.022, 4.356, 23.591], [10.156, 4.315, 20.063], [1.331, 0.854, 23.647], [10.313, 2.687, 14.397], [3.217, 5.593, 15.906], [1.078, 4.12, 16.348], [4.463, 9.082, 17.381], [9.022, 0.853, 23.593], [2.033, 9.91, 14.821], [4.986, 4.276, 20.003], [9.228, 5.993, 19.407], [6.579, 0.854, 23.643], [10.195, 0.952, 20.011], [3.773, 0.857, 23.591], [1.334, 4.358, 23.649], [10.4, 7.856, 22.116], [8.912, 2.671, 19.547], [6.226, 8.1, 17.273], [10.399, 4.353, 22.123], [10.012, 7.897, 19.855], [8.989, 6.106, 21.632], [9.027, 7.858, 23.585], [3.742, 6.101, 21.632], [2.484, 9.608, 23.213], [3.74, 2.609, 21.637], [5.147, 4.35, 22.123], [4.285, 1.655, 17.314], [6.264, 6.1, 21.832], [0.908, 0.948, 18.297], [7.787, 6.732, 18.205], [2.323, 1.711, 19.382], [9.98, 9.826, 17.986], [5.343, 6.201, 17.895], [1.98, 5.492, 17.234], [6.654, 6.589, 15.774], [2.09, 9.726, 18.24], [3.945, 9.614, 19.456], [6.197, 1.542, 15.878], [8.257, 2.155, 15.484], [8.537, 4.991, 15.895], [4.785, 1.642, 12.802], [1.648, 3.446, 11.938], [1.218, 1.365, 12.31], [5.883, 3.676, 16.926], [7.495, 0.44, 14.036], [3.818, 3.481, 15.703], [6.539, 9.337, 15.698], [0.821, 7.85, 16.137], [8.231, 6.413, 14.264], [6.924, 8.545, 12.965], [4.882, 7.807, 20.014], [6.919, 5.2, 17.147], [7.685, 1.176, 19.323]]}, "structure_after_r2SCAN": {"cell_angstrom": [10.5, 10.5, 29.0], "elements": "O O O O Si O Si O O O O O Si O O Si Si Si O Si Si O O O Si O Si O O Si O O O Si O O O O O Si Si O O Si O O O O O Si Si O O O O O O Si Si O Si O O O Si Si O O Si O O Si O Hf Hf O O O O O O O O O O O O Hf O O Hf Hf O O O Hf Hf O O Hf O Hf Hf O Hf Hf Hf Hf O O Hf O Hf O O O O O O O O O O Hf O O O O Hf Hf Hf Hf O O O O Hf O Hf O O Hf O O O O Ta O O Yb Yb O O Yb Yb O O O Yb O O Yb O O Ta O", "tags": "0100111100100001010001101111000100100000111011001000101111110001101011012121122222111221122212221112111211211122221211112111212221121222222121111111111111111111111111", "positions_angstrom": [[7.958, 3.794, 7.711], [6.13, 8.643, 10.231], [5.118, 6.359, 5.411], [9.864, 5.05, 6.16], [3.028, 9.404, 9.656], [1.049, 3.185, 10.032], [4.369, 4.045, 10.168], [6.47, 2.273, 11.795], [9.252, 0.925, 7.862], [0.346, 1.408, 5.73], [3.741, 3.199, 11.412], [6.62, 9.999, 7.725], [1.799, 3.466, 8.674], [5.679, 4.941, 7.5], [5.818, 0.955, 5.552], [0.519, 6.686, 11.87], [1.825, 1.175, 6.407], [5.637, 8.822, 11.836], [1.164, 7.209, 6.618], [4.845, 2.131, 6.103], [5.746, 4.946, 5.867], [5.915, 3.771, 9.726], [8.47, 3.611, 10.546], [1.703, 10.051, 6.413], [0.976, 0.169, 11.327], [4.772, 7.485, 12.351], [7.392, 9.574, 14.286], [7.918, 5.266, 12.593], [5.318, 7.782, 7.741], [0.31, 5.913, 7.192], [3.46, 8.271, 6.066], [10.363, 5.182, 11.6], [8.858, 8.914, 8.892], [5.643, 9.071, 8.674], [3.256, 8.056, 10.477], [2.117, 8.838, 8.491], [7.311, 4.863, 5.402], [4.976, 3.59, 5.351], [1.847, 2.175, 7.695], [2.095, 8.552, 6.893], [9.376, 7.447, 9.489], [4.939, 10.209, 12.087], [7.969, 0.933, 10.085], [9.296, 1.217, 6.233], [10.387, 7.152, 13.3], [3.371, 3.839, 8.927], [4.357, 10.012, 8.992], [9.771, 6.56, 8.217], [8.384, 6.411, 10.302], [6.4, 3.652, 8.184], [5.002, 7.804, 6.141], [8.697, 2.614, 5.657], [0.136, 7.583, 10.565], [8.28, 0.032, 5.684], [10.372, 0.157, 10.174], [8.98, 1.913, 12.38], [4.268, 5.596, 10.648], [9.064, 0.074, 9.225], [7.907, 2.176, 11.171], [2.139, 6.304, 12.011], [6.719, 10.214, 6.088], [3.318, 1.574, 5.829], [5.481, 2.404, 7.613], [0.719, 9.488, 12.405], [8.869, 1.623, 13.975], [8.514, 4.124, 6.215], [2.386, 10.535, 10.565], [6.064, 8.851, 5.463], [8.688, 5.064, 11.213], [8.767, 8.726, 14.603], [1.253, 4.799, 7.924], [3.626, 6.832, 11.407], [6.086, 3.025, 21.562], [8.518, 10.337, 19.229], [7.55, 3.023, 22.955], [2.906, 4.869, 17.834], [7.952, 4.643, 18.325], [0.832, 6.526, 21.566], [0.833, 10.03, 21.562], [0.835, 3.029, 21.572], [8.808, 10.039, 21.365], [3.597, 8.279, 23.321], [6.914, 9.514, 18.596], [5.313, 3.091, 14.426], [2.328, 7.399, 18.304], [6.403, 4.771, 23.384], [3.56, 10.04, 21.366], [0.622, 8.535, 17.932], [10.006, 0.47, 14.419], [3.595, 4.777, 23.332], [4.973, 8.274, 21.856], [7.555, 6.522, 22.954], [2.581, 3.039, 13.911], [1.158, 8.278, 23.374], [8.811, 3.026, 21.373], [4.967, 1.276, 21.854], [1.294, 1.576, 14.291], [4.547, 0.674, 14.774], [-0.049, 6.564, 17.79], [10.217, 1.279, 21.857], [9.97, 2.833, 17.598], [9.615, 3.799, 15.9], [3.323, 10.734, 16.141], [6.408, 8.274, 23.38], [3.891, 6.419, 19.17], [0.281, 9.003, 14.256], [7.555, 10.027, 22.951], [3.953, 2.946, 18.975], [4.828, 1.351, 19.747], [1.72, 1.727, 16.284], [2.305, 6.526, 22.951], [6.082, 10.025, 21.566], [2.304, 3.027, 22.96], [8.843, 4.778, 23.328], [10.012, 4.72, 19.825], [1.151, 1.276, 23.384], [10.252, 2.908, 14.224], [3.166, 5.982, 15.392], [0.834, 4.769, 15.888], [4.385, 9.41, 17.196], [8.842, 1.275, 23.33], [1.953, 10.162, 14.743], [4.76, 4.688, 19.751], [9.091, 6.387, 19.174], [6.4, 1.276, 23.38], [10.064, 1.353, 19.76], [3.593, 1.279, 23.328], [1.154, 4.78, 23.386], [10.22, 8.278, 21.852], [8.822, 3.07, 19.279], [6.132, 8.424, 17.172], [10.219, 4.775, 21.86], [9.892, 8.321, 19.64], [8.81, 6.528, 21.368], [8.847, 8.28, 23.322], [3.562, 6.523, 21.368], [2.304, 10.03, 22.95], [3.56, 3.031, 21.374], [4.967, 4.772, 21.86], [4.201, 1.94, 17.116], [6.084, 6.522, 21.569], [0.82, 1.344, 18.072], [7.614, 7.081, 18.013], [2.181, 2.215, 19.108], [9.9, 10.184, 17.717], [5.181, 6.568, 17.659], [1.876, 6.105, 16.668], [6.525, 6.968, 15.597], [1.993, 10.119, 18.098], [3.896, 10.033, 19.22], [6.141, 1.817, 15.789], [8.208, 2.387, 15.329], [8.306, 5.246, 15.657], [4.773, 1.754, 12.738], [1.645, 3.63, 11.906], [1.228, 1.51, 12.238], [5.723, 4.004, 16.824], [7.482, 0.621, 13.876], [3.748, 3.856, 15.539], [6.632, 9.693, 15.706], [0.993, 7.973, 15.987], [8.026, 6.696, 14.025], [6.889, 8.635, 13.003], [4.706, 8.172, 19.764], [6.773, 5.543, 16.947], [7.644, 1.573, 18.841]]}, "run_times": ["melt and quench of 2 cells with the learned potential PET-MAD, 64 runs (166 atoms): 2,061 to 5,567 s each on 4 vCPUs (AMD EPYC, Intel Xeon).", "r²SCAN relaxation in VASP, 128 runs (166 atoms): 935 to 7,889 s each on 16 vCPUs (AMD EPYC, Intel Xeon).", "HSE06 single point in VASP, 4 runs (166 atoms): 1,552 to 1,945 s each on 16 vCPUs (AMD EPYC)."]}